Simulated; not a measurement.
{"series": "Exchange of hydroxide, oxide or water for H₃PO₄, to give Hf(IV) with 1 × phosphate, at a net charge of q", "what_changes": "the net charge q, by protons", "about": "These values are gathered from the members' own records, and the series may have further members that aren't given here. A pair of members is compared in the methods that have both. The methods disagree on it if two put it in opposite orders, each by more than any stated margin, and it's otherwise too close to tell if one is within that margin. Signs are counted likewise. A percentage is null where the mean size is within the margin. Agreement between methods doesn't show that they're right.", "quantities": [{"quantity": "log₁₀ K of exchange, with 12 outer waters", "methods_and_checks": ["Single points in def2-TZVPD and SMD water, with any CCSD(T) in a local approximation (DLPNO) and near its basis limit, on B3LYP-D4's structures and vibrations of the lowest forms that a learned potential proposed, at 25 °C. Any CCSD(T) has ωB97M-V's outer waters. All methods share their arrangements, which scatter by about 6 kJ/mol a solute, so small differences between members may be chance. We found too few measured constants of this sort to check it. As a rough guide, this is the check of our binding constants. Against 553 binding constants that were measured, or follow from measured constants, ωB97M-V's values with 12 outer waters were 2.5 powers of ten off on average (50% of their mean size), with a mean error of +1.8."], "members": [{"member": "q = +2", "note": "[Hf(OH)₂(H₂O)₆]²⁺ + H₃PO₄ ⇌ [Hf(HPO₄)(H₂O)₆]²⁺ + 2 H₂O.", "ωB97M-V": 7.4, "PBE0-D3(BJ)": 7.0, "r²SCAN-D4": 4.8, "CCSD(T)": 8.6}, {"member": "q = 0", "note": "[Hf(OH)₄(H₂O)₂] + H₃PO₄ ⇌ [Hf(HPO₄)(OH)₂(H₂O)₃] + H₂O.", "ωB97M-V": 9.5, "PBE0-D3(BJ)": 6.8, "r²SCAN-D4": 7.0, "CCSD(T)": 9.7}, {"member": "q = −2", "note": "[Hf(OH)₆]²⁻ + H₃PO₄ ⇌ [Hf(HPO₄)(OH)₄(H₂O)]²⁻ + H₂O. Its record lists a doubt.", "ωB97M-V": 14.1, "PBE0-D3(BJ)": 12.8, "r²SCAN-D4": 11.3, "CCSD(T)": 14.4}], "agreement": {"margin": 0.5, "all methods": {"on_each_member's_sign": {"agree": 3, "disagree": 0}, "on_each_pair's_order": {"agree": 2, "disagree": 0, "too_close_to_tell": 1}}, "PBE0-D3(BJ) against ωB97M-V": {"on_each_member's_sign": {"agree": 3, "disagree": 0}, "on_each_pair's_order": {"agree": 2, "disagree": 0, "too_close_to_tell": 1}, "mean_difference": -1.47, "mean_absolute_difference_as_percent_of_the_mean_size": 14.2, "mean_absolute_difference_in_changes_between_members_as_percent_of_their_mean_size": 34.3}, "r²SCAN-D4 against ωB97M-V": {"on_each_member's_sign": {"agree": 3, "disagree": 0}, "on_each_pair's_order": {"agree": 3, "disagree": 0}, "mean_difference": -2.63, "mean_absolute_difference_as_percent_of_the_mean_size": 25.5, "mean_absolute_difference_in_changes_between_members_as_percent_of_their_mean_size": 4.5}, "CCSD(T) against ωB97M-V": {"on_each_member's_sign": {"agree": 3, "disagree": 0}, "on_each_pair's_order": {"agree": 3, "disagree": 0}, "mean_difference": 0.567, "mean_absolute_difference_as_percent_of_the_mean_size": 5.5, "mean_absolute_difference_in_changes_between_members_as_percent_of_their_mean_size": 14.9}}}, {"quantity": "log₁₀ K of exchange, with no outer waters", "methods_and_checks": ["Single points in def2-TZVPD and SMD water, with any CCSD(T) in a local approximation (DLPNO) and near its basis limit, on B3LYP-D4's structures and vibrations of the lowest forms that a learned potential proposed, at 25 °C. Each species' form was chosen by ωB97M-V, allowing for outer waters, and so needn't be its lowest without them, or in another method. We found too few measured constants of this sort to check it. As a rough guide, this is the check of our binding constants. Against 553 binding constants that were measured, or follow from measured constants, ωB97M-V's values with no outer waters were 9.3 powers of ten off on average (185% of their mean size), with a mean error of +9.3."], "members": [{"member": "q = +2", "note": "[Hf(OH)₂(H₂O)₆]²⁺ + H₃PO₄ ⇌ [Hf(HPO₄)(H₂O)₆]²⁺ + 2 H₂O.", "ωB97M-V": 8.3, "PBE0-D3(BJ)": 8.9, "r²SCAN-D4": 7.5, "LC-ωPBE-D3(BJ)": 10.0, "CCSD(T)": 9.6}, {"member": "q = 0", "note": "[Hf(OH)₄(H₂O)₂] + H₃PO₄ ⇌ [Hf(HPO₄)(OH)₂(H₂O)₃] + H₂O.", "ωB97M-V": 11.1, "PBE0-D3(BJ)": 10.4, "r²SCAN-D4": 10.7, "LC-ωPBE-D3(BJ)": 11.4, "CCSD(T)": 11.4}, {"member": "q = −2", "note": "[Hf(OH)₆]²⁻ + H₃PO₄ ⇌ [Hf(HPO₄)(OH)₄(H₂O)]²⁻ + H₂O. Its record lists a doubt.", "ωB97M-V": 21.7, "PBE0-D3(BJ)": 23.4, "r²SCAN-D4": 23.0, "LC-ωPBE-D3(BJ)": 22.8, "CCSD(T)": 22.1}], "agreement": {"margin": 0.5, "all methods": {"on_each_member's_sign": {"agree": 3, "disagree": 0}, "on_each_pair's_order": {"agree": 3, "disagree": 0}}, "PBE0-D3(BJ) against ωB97M-V": {"on_each_member's_sign": {"agree": 3, "disagree": 0}, "on_each_pair's_order": {"agree": 3, "disagree": 0}, "mean_difference": 0.533, "mean_absolute_difference_as_percent_of_the_mean_size": 7.3, "mean_absolute_difference_in_changes_between_members_as_percent_of_their_mean_size": 17.9}, "r²SCAN-D4 against ωB97M-V": {"on_each_member's_sign": {"agree": 3, "disagree": 0}, "on_each_pair's_order": {"agree": 3, "disagree": 0}, "mean_difference": 0.0333, "mean_absolute_difference_as_percent_of_the_mean_size": 6.1, "mean_absolute_difference_in_changes_between_members_as_percent_of_their_mean_size": 15.7}, "LC-ωPBE-D3(BJ) against ωB97M-V": {"on_each_member's_sign": {"agree": 3, "disagree": 0}, "on_each_pair's_order": {"agree": 3, "disagree": 0}, "mean_difference": 1.03, "mean_absolute_difference_as_percent_of_the_mean_size": 7.5, "mean_absolute_difference_in_changes_between_members_as_percent_of_their_mean_size": 10.4}, "CCSD(T) against ωB97M-V": {"on_each_member's_sign": {"agree": 3, "disagree": 0}, "on_each_pair's_order": {"agree": 3, "disagree": 0}, "mean_difference": 0.667, "mean_absolute_difference_as_percent_of_the_mean_size": 4.9, "mean_absolute_difference_in_changes_between_members_as_percent_of_their_mean_size": 7.5}}}, {"quantity": "the product's shortest bond from the centre to that ligand, in Å", "methods_and_checks": ["B3LYP-D4 in C-PCM water, with no outer waters. Each species' form was chosen by ωB97M-V, allowing for outer waters, and so needn't be its lowest without them, or in another method."], "members": [{"member": "q = +2", "note": "In [Hf(HPO₄)(H₂O)₆]²⁺.", "B3LYP-D4": 2.117}, {"member": "q = 0", "note": "In [Hf(HPO₄)(OH)₂(H₂O)₃].", "B3LYP-D4": 2.191}, {"member": "q = −2", "note": "In [Hf(HPO₄)(OH)₄(H₂O)]²⁻.", "B3LYP-D4": 2.139}]}]}